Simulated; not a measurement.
{"formula": "Nb5Ru6Sb", "space_group": "Immm", "property": "plasma frequency and Fermi velocity", "method": {"name": "r²SCAN", "program": "The DFT code and BoltzTraP2 26.3.1", "known_error": "In our tests on 28 metals, its plasma frequencies missed the measured ones by 13% in the median and were mostly too high, most of all in the magnets Fe and FeSn, at 1.7 and 2.6 times the measured."}, "notes": ["BoltzTraP2 interpolated the bands from 1272 irreducible k-points. The sums over the Fermi surface are at 300 K, without spin–orbit coupling. The plasma frequency is Drude's, unscreened. All electrons are taken to have one mean free path λ, which isn't calculated. Correlations that make electrons heavier are left out."], "structure": {"cell": {"a": 4.321, "b": 6.898, "c": 12.767}, "sites": [["Nb", "2a", 0, 0, 0], ["Nb", "4i", 0, 0, 0.3202], ["Nb", "4j", 0.5, 0, 0.1446], ["Ru", "4h", 0, 0.2232, 0.5], ["Ru", "8l", 0, 0.2662, 0.1698], ["Sb", "2d", 0.5, 0, 0.5]], "relaxed_in": "r²SCAN", "starting_structure": "a calculated one from the Alexandria database"}, "values": {"plasma_frequency_eV": 2.96, "rms_fermi_velocity_1e5_m_per_s": 2.89, "resistivity_times_mean_free_path_1e-16_ohm_m2": 17.2, "lowest_plasma_frequency_eV": 1.98, "highest_plasma_frequency_eV": 3.5, "resistivity_times_mean_free_path_along_best_axis_1e-16_ohm_m2": 11.9, "resistivity_times_mean_free_path_along_worst_axis_1e-16_ohm_m2": 39.4}, "ground_state": {"method": "r²SCAN", "program": "dft", "energy_above_hull_meV_per_atom": 75, "magnetic_order": "none"}, "notes_on_the_results": {"notes": ["The plasma frequency is 3.50 eV along a, 3.19 along b and 1.98 along c, with a root mean square of 2.96. On their own k-mesh, these sums have 0.64 states per eV and atom at the Fermi level.", "The resistivity times λ is 11.9 × 10⁻¹⁶ Ω m² along a, 15.3 along b and 39.4 along c, with a harmonic mean of 17.2."]}, "run_times": {"this_property": ["r²SCAN single point with band energies, 8 runs (12 atoms, 243 k-points): from 7 s (bands at 77 k-points) to 26 s (bands at 320 k-points) on 16 vCPUs (AMD EPYC), summing to 1.9 min.", "BoltzTraP2, band interpolation and Boltzmann transport, 4 runs (12 atoms, 7 bands): from 4 s (77 irreducible k-points) to 9 s (1,272 irreducible k-points) on 4 vCPUs (AMD EPYC), summing to 21 s.", "Together these used 32 vCPU-minutes."]}}